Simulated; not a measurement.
{"formula": "Zr2RuPtSb2", "space_group": "I-42d", "property": "band gap", "method": {"name": "HSE06, without phonons or spin–orbit coupling, but for the values that name the coupling", "program": "dft"}, "notes": ["HSE06's band edges were sought on its k-mesh, at points where the ground state's bands lie at or near their edges, and where its own levels pointed to a narrower gap. So a place that symmetry doesn't fix is usually taken from those bands, and is only rough.", "The change that spin–orbit coupling makes to the gap is from HSE06 made self-consistent with it.", "Coordinates of k are in the reciprocal axes of the conventional cell."], "structure": {"cell": {"a": 6.347, "c": 12.655}, "sites": [["Zr", "8d", 0.2464, 0.25, 0.125], ["Ru", "4a", 0, 0, 0], ["Pt", "4b", 0, 0, 0.5], ["Sb", "8d", 0.7597, 0.25, 0.125]], "relaxed_in": "r²SCAN", "starting_structure": "a calculated one from the Open Quantum Materials Database"}, "values": {"band_gap_eV": 1.68, "gap_type": "indirect", "valence_top_at": "Γ", "conduction_bottom_at": "near k = (0, 0, 0.83)", "least_direct_gap_eV": 1.86, "least_direct_gap_at": "Γ", "band_gap_with_spin_orbit_eV": 1.59, "least_direct_gap_with_spin_orbit_eV": 1.76}, "ground_state": {"method": "r²SCAN", "program": "dft", "energy_above_hull_meV_per_atom": 0, "band_gap_eV": 1.43, "band_gap_with_spin_orbit_eV": 1.33, "magnetic_order": "none"}, "notes_on_the_results": {"on_the_method": {"known_error": "In our tests on 13 compounds of Ru, Rh or Os without moments, to which it gave under 2.3 eV, HSE06's gap was always wider than the measured one, by 0.35 eV on average."}}, "run_times": {"this_property": ["HSE06 single point with band energies, 2 runs (12 atoms): 28 s (16 k-points, bands at 1 k-point) and 71 s (75 k-points, bands at 8 k-points) on 16 vCPUs (AMD EPYC).", "HSE06+SOC single point with band energies (12 atoms, 16 k-points, bands at 1 k-point): 2.5 min on 16 vCPUs (AMD EPYC).", "Together these used 67 vCPU-minutes."]}}